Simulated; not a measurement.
{"formula": "Ti5In3", "space_group": "Fmmm", "property": "altermagnetism and spin splitting", "method": {"name": "r²SCAN", "program": "dft", "known_error": "Its classing of a given order agreed with a second analysis for all 137 antiferromagnets in our tests, so it is as sure as the calculated order and structure."}, "notes": ["The remaining notes are on the crystal's structure and ground state.", "r²SCAN can give a metal moments that are too large, or that the real one lacks, and can choose the wrong order."], "caution": "The crystal's structure or ground state is in some doubt; see the notes after the results.", "values": {"is_altermagnet": false, "largest_spin_moment_within_a_sphere_μB": 0.96}, "structure": {"cell": {"a": 5.948, "b": 8.617, "c": 11.855}, "sites": [["Ti", "4a", 0, 0, 0], ["Ti", "16j", 0.25, 0.25, 0.1205], ["In", "4b", 0, 0, 0.5], ["In", "8i", 0, 0, 0.2441]], "relaxed_in": "r²SCAN", "starting_structure": "a calculated one from the Alexandria database"}, "ground_state": {"method": "r²SCAN", "program": "dft", "energy_above_hull_meV_per_atom": 40, "magnetic_order": "antiferromagnetic"}, "notes_on_the_results": {"notes": ["In the calculated order, spins are opposed in all of the Ti2–Ti2 pairs at 2.86 Å and in none at 2.97 Å. An element's sites are numbered as they come in the structure. The real crystal's pattern can be another.", "It isn't an altermagnet, since a translation takes one spin's atoms to the other's, which makes the two spins' bands the same at every k-point. None of the orders that were searched is one.", "The remaining notes are on the crystal's structure and ground state.", "The crystal's relaxation moved far from the starting structure.", "Another structure of this formula, one from Alexandria in space group Cmmm, lies 14 meV per atom below the crystal.", "In its magnetic order, a distortion strains the crystal by up to 0.2%, which is averaged out in the structure that is given."]}}